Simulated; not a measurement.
{"formula": "Ag3In", "space_group": "I4/mmm", "property": "relaxed structure and formation energy", "method": {"name": "r²SCAN", "program": "dft", "known_error": "On alloys and other crystals with few anions or none in our tests, it missed measured formation enthalpies by 0.05 eV per atom and volumes by 1.5% on average. Its competing phases and elements may have used any of our builds. Put on one zero, their energies agreed within 0.13 meV per atom in nine of ten, but about one magnetic run in fifty ended in another state."}, "notes": ["A learned potential took the relaxation's first steps, and DFT finished it. No distortion of lower symmetry was looked for, except any that an order of spins or orbitals brings, so the crystal may be unstable against one.", "The hull is built from a list of measured and predicted phases of these elements, in the same method. Most of those were relaxed by a learned potential and then loosely by DFT, which in a few left the potential's cell as it was.", "In our tests the cohesive energies of 22 transition metals missed by 0.4 eV per atom on average, and a compound carries its elements' errors in proportion.", "The states at the Fermi level are averaged over about 0.1 eV.", "A label such as Ag1 counts that element's sites, in the structure's order.", "The formation energy is relative to fcc Ag and tetragonal In."], "structure": {"cell": {"a": 4.201, "c": 8.317}, "sites": [["Ag", "2a", 0, 0, 0], ["Ag", "4d", 0, 0.5, 0.25], ["In", "2b", 0, 0, 0.5]], "relaxed_in": "r²SCAN", "before_relaxation": {"source": "a calculated one from the Alexandria database", "space_group": "I4/mmm", "cell": {"a": 4.219, "c": 8.515}, "sites": [["Ag", "2a", 0, 0, 0], ["Ag", "4d", 0, 0.5, 0.25], ["In", "2b", 0, 0, 0.5]]}}, "values": {"formation_energy_eV_per_atom": -0.048, "energy_above_hull_meV_per_atom": 6, "cohesive_energy_eV_per_atom": 2.8, "band_gap_eV": 0.0, "states_at_fermi_level_per_eV_per_atom": 0.29, "unenhanced_sommerfeld_coefficient_mJ_per_K2_per_mol_of_atoms": 0.68, "density_g_per_cm3": 9.92, "volume_Å3_per_atom": 18.34, "magnetic_order": "none", "dimensions_of_bonding": 3, "is_polar": false, "nearest_neighbours_Å": {"Ag–Ag": 2.96, "Ag–In": 2.96}, "neighbours": {"Ag1": "8 Ag at 2.96 Å and 4 In at 2.97 Å [cuboctahedron]", "Ag2": "8 Ag (4 at 2.96 and 4 at 2.97 Å) and 4 In at 2.96 Å [cuboctahedron]", "In": "12 Ag (8 at 2.96 and 4 at 2.97 Å) [cuboctahedron]"}, "lowest_mixture_of_other_formulas": [{"formula": "Ag10In3", "space_group": "P6_3/m", "share_of_atoms": 0.956, "formation_energy_eV_per_atom": -0.051, "structure_is_by_analogy": true}, {"formula": "AgIn2", "space_group": "Fm-3m", "share_of_atoms": 0.044, "formation_energy_eV_per_atom": -0.066, "structure_is_by_analogy": true}], "energy_above_that_mixture_meV_per_atom": 3}, "measured": ["Measured on InAg3 (Pm-3m): volume 17.79 Å³/atom (diffraction)."], "notes_on_the_results": {"notes": ["The crystal lies 6 meV per atom above another structure of this formula, one built by analogy with a form of Au₃In, in space group Pmmn. That structure has a formation energy of −0.054 eV per atom and 18.3 Å³ per atom, and is listed with 8 atoms in its primitive cell. On its own mesh of k-points, that structure's gap is zero in r²SCAN.", "The AgIn₂ in the mixture lies 19 meV per atom below a measured form, which is in space group I4/mcm (COD 1509415).", "Another structure of this formula, a measured one (COD 1510013) in space group Pm-3m, lies 7 meV per atom above the crystal.", "No lower state came from starting with parallel spins."]}, "run_times": {"relaxation_and_ground_state": ["The learned potential PET-MAD, first guess at the structure, which DFT may not use (4 atoms): 13 s on 4 vCPUs (Intel Xeon).", "r²SCAN single point, 4 runs (4 atoms): from 5 s (128 k-points, spin-polarised) to 7 s (432 k-points, spin-polarised, light settings) on 4 vCPUs (AMD EPYC), summing to 24 s.", "r²SCAN relaxation (4 atoms, 600 k-points, 5 steps): 11 s on 4 vCPUs (AMD EPYC).", "r²SCAN relaxation (4 atoms, 3,200 k-points, 7 steps): 12 s on 16 vCPUs (AMD EPYC).", "r²SCAN single point with band energies (4 atoms, 600 k-points, bands at 278 k-points): 9 s on 4 vCPUs (AMD EPYC).", "Together these used 7.0 vCPU-minutes."]}}